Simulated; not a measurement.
{"formula": "Ba2SrBN3", "space_group": "P4/mmm", "property": "Seebeck coefficient against doping and temperature", "of": {"carriers": "electrons"}, "method": {"name": "Boltzmann equation at a constant relaxation time, on r²SCAN's bands with spin–orbit coupling", "program": "The DFT code and BoltzTraP2 26.3.1", "known_error": "In our only tests with gaps over 1 eV in r²SCAN, on three oxides and TiCoSb, whose gaps reach 2.2 eV, it fell short of all 14 measured coefficients, typically by a third. Our checks add no k-points between the lines that a note describes, so a value can occasionally be off by several times what they show, above all where many bands cross near an edge, as in a supercell."}, "notes": ["Each mass is that of one parabolic band with as many electrons and the same conductivity or Seebeck coefficient. Those are of the electrons alone, and count the undoped crystal's own among them.", "The values without an axis are for grains of all orientations side by side.", "While one sign of carrier conducts, the coefficient depends on how the relaxation time changes with energy, and not on its length. The second set of values has scattering in proportion to the density of states, which in doped crystals missed measurements by more, nearly always falling short, and sometimes had the wrong sign.", "Doping only moves the Fermi level in the static crystal's bands, which is crude at 10²¹ per cm³. Phonon drag and polarons are left out, and whether the crystal can be so doped or so heated isn't calculated.", "The remaining notes are on the crystal's structure and ground state.", "The gap in r²SCAN is typically 20 to 30% too narrow, by our tests."], "caution": "Some of these results are doubtful; see the notes after them.", "values": {"net_doping_per_cm3": [1e+18, 1e+19, 1e+20, 1e+21], "seebeck_coefficient_microvolt_per_K": {"300 K": [-412, -220, -73, -45], "600 K": [-504, -308, -134, -81], "900 K": [-554, -372, -194, -114]}, "seebeck_coefficient_with_scattering_by_density_of_states_microvolt_per_K": {"300 K": [-367, -179, -48, 18], "600 K": [-454, -260, -90, 23], "900 K": [-501, -307, -123, 6]}, "seebeck_coefficient_by_axis_microvolt_per_K": {"a": {"300 K": [-412, -220, -72, -31], "600 K": [-503, -307, -132, -61], "900 K": [-560, -366, -185, -91]}, "c": {"300 K": [-413, -222, -74, -87], "600 K": [-510, -314, -146, -138], "900 K": [-521, -410, -245, -173]}}, "conductivity_over_relaxation_time_1e18_per_ohm_m_s": {"300 K": [0.061, 0.6, 5.8, 43], "600 K": [0.059, 0.58, 5.7, 42], "900 K": [0.057, 0.56, 5.4, 42]}, "conductivity_over_relaxation_time_by_axis_1e18_per_ohm_m_s": {"a": {"300 K": [0.08, 0.79, 7.6, 48], "600 K": [0.077, 0.77, 7.4, 47], "900 K": [0.074, 0.72, 6.9, 45]}, "c": {"300 K": [0.022, 0.22, 2.2, 31], "600 K": [0.022, 0.22, 2.2, 33], "900 K": [0.024, 0.23, 2.4, 35]}}, "undoped_seebeck_coefficient_microvolt_per_K": {"600 K": -235, "900 K": -167}, "undoped_seebeck_coefficient_with_scattering_by_density_of_states_microvolt_per_K": {"600 K": -892, "900 K": -616}, "undoped_seebeck_coefficient_by_axis_microvolt_per_K": {"a": {"600 K": -894, "900 K": -610}, "c": {"600 K": 795, "900 K": 548}}, "undoped_conductivity_over_relaxation_time_1e18_per_ohm_m_s": {"600 K": 0.00014, "900 K": 0.011}, "undoped_conductivity_over_relaxation_time_by_axis_1e18_per_ohm_m_s": {"a": {"600 K": 0.00013, "900 K": 0.01}, "c": {"600 K": 0.00017, "900 K": 0.012}}, "undoped_carriers_of_each_sign_per_cm3": {"600 K": 1600000000000000.0, "900 K": 1.3e+17}, "fermi_level_above_the_conduction_band_bottom_eV": {"300 K": [-0.06, 0.01, 0.14, 0.48], "600 K": [-0.17, -0.05, 0.12, 0.46], "900 K": [-0.31, -0.13, 0.09, 0.43]}, "conductivity_mass_in_electron_masses": {"300 K": [0.47, 0.47, 0.49, 0.66], "600 K": [0.48, 0.48, 0.5, 0.67], "900 K": [0.5, 0.51, 0.52, 0.68]}, "seebeck_mass_in_electron_masses": {"300 K": [0.53, 0.53, 0.54, 1.5], "600 K": [0.54, 0.54, 0.56, 1.4], "900 K": [0.6, 0.6, 0.65, 1.4]}, "highest_power_factor_over_relaxation_time_1e10_W_per_m_K2_s": {"300 K": 8.6, "600 K": 28, "900 K": 54}, "doping_at_that_power_factor_per_cm3": {"300 K": 1e+21, "600 K": 1e+21, "900 K": 1e+21}, "seebeck_coefficient_at_that_power_factor_microvolt_per_K": {"300 K": -45, "600 K": -81, "900 K": -114}, "with_a_coefficient_of_at_least_100_microvolt_per_K": {"highest_power_factor_over_relaxation_time_1e10_W_per_m_K2_s": {"300 K": 3.5, "600 K": 10}, "doping_at_that_power_factor_per_cm3": {"300 K": 3e+19, "600 K": 2e+20}, "seebeck_coefficient_at_that_power_factor_microvolt_per_K": {"300 K": -131, "600 K": -101}}, "gap_of_these_bands_eV": 1.12}, "structure": {"cell": {"a": 4.027, "c": 8.561}, "sites": [["Ba", "2g", 0, 0, 0.2906], ["Sr", "1c", 0.5, 0.5, 0], ["B", "1d", 0.5, 0.5, 0.5], ["N", "1a", 0, 0, 0], ["N", "2h", 0.5, 0.5, 0.342]], "relaxed_in": "r²SCAN", "starting_structure": "a calculated one, made by putting other elements into a structure from the Materials Project or the Crystallography Open Database and relaxing it with the learned potential PET-OMat"}, "ground_state": {"method": "r²SCAN", "program": "dft", "energy_above_hull_meV_per_atom": 11, "magnetic_order": "none"}, "notes_on_the_results": {"notes": ["The undoped crystal's own electrons and holes change the coefficient by 10 μV/K or more up to 10¹⁸ per cm³ at 900 K, and the second set's often at heavier doping and lower temperature too. Those values hang on the gap, and on giving electrons and holes the same relaxation time. r²SCAN usually makes a gap too narrow. HSE06 gives these bands a gap of 1.80 eV.", "The bands have a gap of 1.12 eV, against a gap of 1.13 eV without spin–orbit coupling.", "Within 0.3 eV of their bottom, the conduction bands have minima at Γ (one valley).", "The sums count the calculated bands' states within 1.2 eV of the band edges, with BoltzTraP2's limit on the Fermi function's argument (fd._FD_XMAX) set to 60. For the second set, our script finds the mean squared velocity at each energy in bins of 0.005 meV, on up to eight randomly shifted k-meshes.", "BoltzTraP2 interpolated the bands from 1,051 k-points that symmetry leaves distinct, and misses further points near the edges by about 1 meV. The crystal's lattice planes lie up to 8.6 Å apart, so each k-point near a band edge was put on a line of 12 across the zone, at right angles to those planes. As a check, the sums were repeated with lines of half as many, and with a Fourier series that is smoother from one line to the next, each time with other random shifts. That changes the given tables of Seebeck coefficients and conductivities by 1% or less, with a coefficient's size taken as at least 86 μV/K and at most 500.", "The undoped values hang on the gap, and the coefficient above all on the assumption that electrons and holes have the same relaxation time. At 600 K they hold only for a perfect crystal, since a real one's defects can outnumber so few carriers. At 300 K so few carriers cross the gap that they aren't given.", "The highest power factor is sought among the dopings of 10¹⁷ to 10²¹ per cm³ that give the coefficient the carriers' own sign, and leave the Fermi level within 0.5 eV of the gap. At 300, 600 and 900 K it is still rising at one of those limits. At 300 and 600 K its coefficient is under 100 μV/K in size, so the carriers' own conduction of heat would leave a poor thermoelectric."]}, "run_times": {"this_property": ["r²SCAN+SOC single point with band energies, 3 runs (7 atoms, 64 k-points): from 5 s (bands at 40 k-points) to 19 s (bands at 122 k-points) on 16 vCPUs, summing to 42 s.", "r²SCAN+SOC single point with band energies, 3 runs (7 atoms, 64 k-points): from 53 s (bands at 247 k-points) to 2.8 min (bands at 246 k-points) on 4 vCPUs (Intel Xeon), summing to 5.2 min.", "BoltzTraP2, band interpolation and Boltzmann transport, 3 runs (7 atoms, 8 bands): from 20 s (1,051 irreducible k-points) to 22 s (844 irreducible k-points) on 4 vCPUs, summing to 63 s.", "BoltzTraP2, band interpolation and search for valleys (7 atoms, 8 bands, 317 irreducible k-points): 2 s on 4 vCPUs (AMD EPYC).", "Together these used 36 vCPU-minutes."]}}